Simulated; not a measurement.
{"property": "XPS core-level shifts at a defect", "host": "bulk hexagonal BN", "formula": "BN", "space_group": "P6_3/mmc", "defect": "C on a site of N next to an interstitial H", "symbol": "C_N–H_i(0)", "charge": 0, "series": ["Core-level shifts of C in bulk hexagonal BN", "Core-level shifts of the host's atoms around a guest on a site of N next to an interstitial H in bulk hexagonal BN"], "method": "Every value is calculated by DFT, and not measured, in the plane-wave PAW program VASP 6.6.1. The cell has 168 sites, on the measured lattice (Wyckoff, Crystal Structures, volume 1, 1963), with one mean-value k-point, a cutoff of 410 eV and the PAW files B_GW, C, H and N. The start is the lowest state of this charge in an earlier search of many sites, shapes and spins, in r²SCAN and HSE06. Its relaxation is in the meta-GGA r²SCAN, as a closed shell. That state's bonds, charges and core levels are used to choose at most three atoms, within 5.5 Å of the defect. On that structure, r²SCAN, the screened hybrid HSE06 and the GGA PBEsol give each one's binding energy as the difference of two total energies (ΔSCF), without and with a whole core hole. Its electron leaves the cell, the valence electrons relax, and the atoms and the other core electrons are held. The hole has no spin, and there is no spin–orbit coupling. Such an energy holds a constant of the PAW file, so only its shift is given, from a reference in the same supercell. Our own code aligns each cell with the perfect one by its far atoms' core levels, and takes out the potential of a charged defect's images, as Kumagai and Oba's point charges (Phys. Rev. B 89, 195205) in the crystal's calculated static permittivity. Bader charges are from critic2, with the smooth valence density summed in the whole density's basins, so they can differ from all-electron ones. The warm-ups start from neutral atoms' density, which in a charged cell draws a harmless warning from VASP's mixer (BRMIX).", "definitions": "A positive shift is to a higher binding energy. It's that between two peaks of one sample, with one Fermi level, in the limit of few defects. A defect that moves the Fermi level also moves all the peaks together, which isn't counted. A charged defect's own potential is counted, with no screening by free carriers or by a nearby defect of the other sign. The initial-state part is from the Kohn–Sham core level in the ground state, and the screening part is the rest, which is negative where the electrons screen the hole better than at the reference. The final state is the one that an SCF with a closed shell reached, and there are no satellites, widths or intensities. Few atoms lie beside a dilute defect, so a shift doesn't show that its peak could be seen. A small v is a vacancy.", "lab_check": "This method missed its lab check, whose mark was a mean miss of 25%. On 36 shifts of a host's atom with one or two known bonds changed, r²SCAN's mean miss was 0.63 eV, or 56% of the measured shifts' mean size (59% in HSE06 and 52% in PBEsol). Of the 34 that were measured at 0.3 eV or more, it gave 33 the right sign and 1 almost no shift, but it gave the smaller shift of Si–H in silicon the wrong sign. All are lines of O, C, Si, Ge or As, so no metal's line was checked, and none was measured at a lone defect in a bulk crystal. They are of the same bond at a surface, at an interface or in a film, where its strain, screening and charge differ. Our shift was too large in 13 of the 14 where our defect was charged (mostly O–H), and too small in 15 of the 22 where it was neutral. On 6 shifts between two forms of a guest, mostly in heavily doped or implanted samples, r²SCAN's mean miss was 2.55 eV (89%), with every sign right. Most of that miss is from two shifts in SiO₂ between forms of opposite charge, which it made about 2.5 times too large.", "known_error": "In our tests in r²SCAN, a cell about twice as large moved 35 shifts at 16 charged defects by a mean 0.02 eV (1.5% of their mean size) and at most 0.08, and 12 shifts at 6 neutral ones by a mean 0.04 eV (6%) and at most 0.15, at a deep defect in silicon. A cutoff of 600 eV with harder PAW files for the light elements moved 20 shifts by a mean 0.01 eV (0.7%). Like atoms' core levels in the perfect cells differ by up to 0.04 eV, and mostly by under 0.01, so a shift of under 0.1 eV means little. Searching 61 defects again, with three times the random moves, found a lower state at 7 of their 183 stable charges (4%).", "notes": ["H has no core level.", "In our test on one pair of gas molecules, the frozen core of this PAW file for B made the B 1s shift 7% larger than all-electron ΔSCF's in PySCF."], "lines": [{"line": "C 1s", "atom": "C1", "which": "the defect's own C", "neighbours_in_r²SCAN": "1 H at 1.11 Å and 3 B at 1.52 Å", "Bader_charge_in_r²SCAN_e": -2.02, "against": "the line of C_N(-1) in the same crystal", "shift_eV": {"r²SCAN": 3.07, "HSE06": 3.09, "PBEsol": 2.85}, "agreement_between_methods": "The three methods agree on the sign. They span 0.24 eV, or 8% of their mean size.", "parts_in_r²SCAN_eV": {"initial_state": 2.61, "screening": 0.46}, "alignment_and_images_included_in_r²SCAN_eV": 0.71, "reference_sites_in_r²SCAN": [{"neighbours": "3 B at 1.46 Å", "Bader_charge_e": -2.5}]}, {"line": "B 1s", "atom": "B5", "which": "the B whose bonds the defect changes most, or one of several such, which is on or near a site of its own, 1.5 Å from the nearest part of the defect", "neighbours_in_r²SCAN": "2 N at 1.44 Å and 1 C at 1.52 Å", "Bader_charge_in_r²SCAN_e": 2.13, "against": "the line of B in the perfect crystal", "shift_eV": {"r²SCAN": -0.76, "HSE06": -0.77, "PBEsol": -0.72}, "agreement_between_methods": "The three methods agree on the sign. They span 0.05 eV, or 7% of their mean size.", "parts_in_r²SCAN_eV": {"initial_state": -0.66, "screening": -0.1}, "alignment_and_images_included_in_r²SCAN_eV": 0.02, "reference_sites_in_r²SCAN": [{"neighbours": "3 N at 1.45 Å", "Bader_charge_e": 2.22}]}, {"line": "N 1s", "atom": "N7", "which": "of the N at and around the defect, the one with the largest initial-state shift, which is on or near a site of its own, 2.5 Å from the nearest part of the defect", "neighbours_in_r²SCAN": "3 B at 1.44 to 1.45 Å", "Bader_charge_in_r²SCAN_e": -2.22, "against": "the line of N in the perfect crystal", "shift_eV": {"r²SCAN": -0.11, "HSE06": -0.12, "PBEsol": -0.12}, "agreement_between_methods": "The three methods agree on the sign. They span 0.01 eV, or 9% of their mean size.", "parts_in_r²SCAN_eV": {"initial_state": -0.11, "screening": 0.0}, "alignment_and_images_included_in_r²SCAN_eV": 0.02, "reference_sites_in_r²SCAN": [{"neighbours": "3 B at 1.45 Å", "Bader_charge_e": -2.22}]}], "structure_in_r²SCAN": {"shape": "One C lies on a 3-fold site of N, with 1 H at 1.11 Å and 3 B at 1.52 Å. One H lies between the sites, with 1 C at 1.11 Å and 4 B at 2.00 to 2.14 Å. Those two atoms are 1.11 Å apart.", "largest_force_eV_per_Å": 0.02, "triplet_above_the_closed_shell_at_this_structure_and_k_point_eV": 5.1, "nearest_and_most_shifted_atoms": {"columns": "atom, x, y and z (Å from the defect's middle), Bader charge (e), and initial-state shift (eV; B 1s, C 1s and N 1s) from its own site in the perfect crystal, or for one of the defect's own atoms from its reference", "rows": ["C1 0.001 0.001 0.554 -2.02 +2.61", "H2 -0.001 -0.001 -0.554 +0.05 –", "B3 0.001 1.508 0.767 +2.13 -0.65", "B4 -1.305 -0.753 0.769 +2.13 -0.66", "B5 1.308 -0.753 0.767 +2.13 -0.66", "B6 0.005 0.020 -2.692 +2.21 +0.09", "N7 -1.273 -2.191 0.809 -2.22 -0.11", "N8 1.275 -2.191 0.808 -2.22 -0.10", "N9 1.264 2.199 0.808 -2.22 -0.10", "N10 -1.262 2.200 0.809 -2.22 -0.10", "N11 -2.535 -0.006 0.810 -2.22 -0.10", "N12 2.538 -0.006 0.809 -2.22 -0.10", "N13 -1.247 -0.703 -2.664 -2.22 +0.09", "N14 1.257 -0.703 -2.665 -2.22 +0.09", "N15 0.005 1.466 -2.664 -2.22 +0.08", "B16 0.001 -2.892 0.797 +2.22 +0.05", "B17 -2.520 -2.907 0.799 +2.22 -0.11", "B18 2.523 -2.907 0.797 +2.22 -0.11", "B19 -3.779 -0.727 0.798 +2.22 -0.10"]}, "references": {"C_N(-1)": "One C lies on a 3-fold site of N, with 3 B at 1.46 Å."}, "primitive_cell_Å": ["2.5040 0.0000 0.0000", "-1.2520 2.1685 0.0000", "0.0000 0.0000 6.6610"], "supercell_matrix": [[-2, 3, -1], [-2, 3, 1], [5, 3, -1]], "nearest_image_Å": 12.8}, "run_times": ["r²SCAN relaxation in VASP, with core levels and a triplet's single point, 2 runs (168 to 169 atoms): 270 to 341 s each on 16 vCPUs (AMD EPYC).", "r²SCAN relaxation of the perfect cell in VASP, with core levels (168 atoms): 107 s on 16 vCPUs (AMD EPYC).", "r²SCAN single point in VASP, and its Bader charges in critic2, 3 runs (168 to 169 atoms): 149 to 213 s each on 16 vCPUs (AMD EPYC, Intel Xeon).", "r²SCAN single points without a core hole and with each, in VASP, from a semilocal warm-up, 4 runs (168 to 169 atoms): 324 to 498 s each on 16 vCPUs (AMD EPYC, Intel Xeon).", "HSE06 single point without a core hole, in VASP, from a semilocal warm-up, 3 runs (168 to 169 atoms): 433 to 571 s each on 16 vCPUs (AMD EPYC, Intel Xeon).", "HSE06 single point with a core hole, in VASP, from a semilocal warm-up, 6 runs (168 to 169 atoms): 260 to 511 s each on 16 vCPUs (AMD EPYC, Intel Xeon).", "PBEsol single points without a core hole and with each, in VASP, from a semilocal warm-up, 4 runs (168 to 169 atoms): 134 to 284 s each on 16 vCPUs (AMD EPYC).", "PBEsol single point without a core hole, in VASP, from a semilocal warm-up (168 atoms): 57 s on 16 vCPUs (AMD EPYC)."]}